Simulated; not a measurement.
{"formula": "LaHPo", "space_group": "P-6m2", "property": "refractive index and optical absorption", "method": {"name": "r²SCAN with spin–orbit coupling, by independent particles, with the shift that would give HSE06's gap without the coupling, and without excitons, local fields or phonons", "program": "dft", "known_error": "In our tests it missed 15 measured gaps of compounds of Tl, Pb or Bi by 0.4 eV on average, mostly too low, and eight refractive indices were 4% too high."}, "notes": ["Each transition is smeared by 0.1 eV, which limits how well an onset is placed.", "r²SCAN misplaces the f levels of La, so the transitions from or to them are unreliable.", "The remaining notes are on the crystal's structure and ground state.", "Nearly all the compounds of Po from which the hull is built are copies of like elements' compounds, so a missing competing phase is likelier than usual.", "Without spin–orbit coupling, the gap in r²SCAN of a compound of Pb, Bi or Po can be far wider than the real one, as it is in PbTe and Bi₂Te₃.", "With spin–orbit coupling a gap in r²SCAN is usually too narrow, so it needn't be nearer the real one than the gap without."], "caution": "Some of these results are doubtful; see the notes after them.", "structure": {"cell": {"a": 4.294, "c": 4.568}, "sites": [["La", "1a", 0, 0, 0], ["H", "1c", "1/3", "2/3", 0], ["Po", "1f", "2/3", "1/3", 0.5]], "relaxed_in": "r²SCAN", "starting_structure": "a guess, made by putting other elements into another crystal's structure, with its cell estimated from like compounds, by learned potentials and a fit to DFT's volumes"}, "values": {"refractive_index_at_long_wavelengths": 3.05, "electronic_permittivity": 9.33, "refractive_index_at_589_nm": 3.74, "refractive_index_at_589_nm_by_polarisation": {"across c": 3.67, "along c": 3.87}, "birefringence_at_long_wavelengths": 0.196, "birefringence_at_589_nm": 0.201, "abbe_number": null, "onset_of_direct_absorption_at_1_per_μm_eV": 2.06, "onset_above_band_gap_eV": 0.42, "onset_of_direct_absorption_at_10_per_μm_eV": 2.47, "direct_absorption_at_589_nm_per_μm": 1.9, "efficiency_of_an_ideal_solar_cell_0.5_μm_thick_by_direct_absorption_percent": 15.9}, "ground_state": {"method": "r²SCAN", "program": "dft", "energy_above_hull_meV_per_atom": 0, "magnetic_order": "none"}, "notes_on_the_results": {"notes": ["Every transition is moved up by 0.36 eV, which without the coupling would make the least direct gap 2.53 eV, as in HSE06. The coupling narrows r²SCAN's least direct gap by 0.48 eV, to 1.69 eV, which the shift makes 2.05 eV. It narrows r²SCAN's band gap by 0.60 eV, and the same change turns the 2.24 eV in HSE06 into 1.64 eV.", "Some polarisation reaches 1 per μm at 2.05 eV, and at 2.17 eV all of them do, a spread of 0.12 eV. By axis, it is first reached at 2.05 eV across c and 2.17 eV along c.", "Up to 9 eV, the mean ε₂, smoothed by 0.1 eV, has a peak of 13 at 4.9 eV.", "Light of 589 nm lies above the direct gap, so the index there is the real part of a complex one, which we haven't tested and which can change fast with the wavelength. The mean index rises by 0.8741 from 656 to 486 nm, for an Abbe number of 3.1, which doesn't count, since the crystal absorbs at or near those wavelengths.", "Sunlight (AM1.5G) offers 24.4 mA/cm² above the band gap of 1.64 eV, of which a film 500 nm thick on a mirror, with no reflection at its front, absorbs 13.1 by direct transitions. With only the radiative loss of a perfect absorber with that gap, a film's efficiency would be 15.9%. With so indirect a gap a real film also absorbs with a phonon's help, as silicon does, and could be far more efficient.", "Without the coupling, by the same functional and shift, absorption would reach 1 per μm at 2.53 eV, which is 0.29 eV above its band gap of 2.24 eV; the spread between polarisations would be 0.25 eV; the index at 589 nm would be 3.37; a film's efficiency would be 10.0%."]}, "run_times": {"this_property": ["r²SCAN single point (3 atoms, 135 k-points): 2 s on 4 vCPUs (Intel Xeon).", "HSE06 single point with band energies (3 atoms, 135 k-points, bands at 5 k-points): 14 s on 16 vCPUs (Intel Xeon).", "r²SCAN+SOC single point with band energies (3 atoms, 135 k-points, with a search for the band edges over many further k-points): 36 s on 4 vCPUs (Intel Xeon).", "r²SCAN+SOC single point with independent-particle optics (3 atoms, 294 k-points, 63,504-point k-mesh for the optics, 54 empty bands): 17 min on 16 vCPUs (Intel Xeon).", "r²SCAN single point with independent-particle optics (3 atoms, 294 k-points, 63,504-point k-mesh for the optics, 27 empty bands): 2.1 min on 16 vCPUs (Intel Xeon).", "r²SCAN single point with independent-particle optics (3 atoms, 294 k-points, 27 empty bands, k·p interpolation between the k-points): 67 s on 4 vCPUs (Intel Xeon).", "Together these used 5.3 vCPU-hours."]}}